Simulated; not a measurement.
{"formula": "Mg3MoO6", "space_group": "R3", "property": "spin–orbit splittings at the band edges", "method": {"name": "r²SCAN with spin–orbit coupling", "program": "dft", "known_error": "In our tests on 11 semiconductors with no atom heavier than tellurium, r²SCAN's split-off energies were typically 5% under the measured ones (in Carrier and Wei, arXiv:cond-mat/0403409), while its gaps are usually too narrow, and its spin splittings have had only one test against measurement (Sakano et al., arXiv:1205.3005)."}, "notes": ["The bands, and so the gap, were made self-consistent with spin–orbit coupling, with no atom moved.", "Coordinates of k are in the reciprocal axes of the conventional cell.", "The remaining notes are on the crystal's structure and ground state.", "The gap in r²SCAN is typically 20 to 30% too narrow, by our tests."], "values": {"r²SCAN_gap_without_the_coupling_eV": 2.82, "r²SCAN_gap_with_the_coupling_eV": 2.79, "valence_top_at": "near k = (0, 0, 0.75)", "conduction_bottom_at": "near k = (0.49, 0, 0.57)", "valence_spin_splitting_meV": 25, "conduction_spin_splitting_meV": 5, "conduction_spin_splitting_coefficient_α_eV_Å": 0.09}, "structure": {"cell": {"a": 5.125, "c": 13.8}, "sites": [["Mg", "3a", 0, 0, 0], ["Mg", "3a", 0, 0, 0.2163], ["Mg", "3a", 0, 0, 0.505], ["Mo", "3a", 0, 0, 0.7085], ["O", "9b", 0.034, 0.3337, 0.7737], ["O", "9b", 0.0453, 0.6736, 0.2799]], "relaxed_in": "r²SCAN", "starting_structure": "a calculated one from the Alexandria database"}, "ground_state": {"method": "r²SCAN", "program": "dft", "energy_above_hull_meV_per_atom": 44, "magnetic_order": "none"}, "notes_on_the_results": {"notes": ["Without the coupling, neither edge is a threefold level that lies clear of the other bands, so no split-off energy is given.", "Spins at the valence edge: the band's two branches lie 25 meV apart, with their spins along [0 0 1]. The edge is a valley away from the k-points at which time reversal makes them meet, so it has no linear coefficient. Of such points the band comes nearest to the edge at Γ, 37 meV lower, near which its branches part by 2αk, with α of 0.18 eV Å along [0 0 1] and next to nothing across it.", "Spins at the conduction edge: the band's two branches lie 5.0 meV apart. The edge lies 0.033 Å⁻¹ from the zone-boundary point k = (0.5, 0, 0.5), where time reversal makes them meet, and 1.3 meV lower than the band there. Near that point they part by 2αk, with a linear coefficient α of 0.09 eV Å roughly along [3 0 −1] and next to nothing across it. The spins point towards the point or away from it, in a radial pattern, one way where k lies roughly along [2 3 0] and the other way where it lies across that. Their component along any one axis makes up at most 86% of their squared length, with each direction of k weighted by its splitting squared. By the same measure, Rashba's pattern makes up 8%. The points that are equivalent to it, or nearly, have other axes, and over them all the share is 48%."]}, "run_times": {"this_property": ["r²SCAN+SOC single point with band energies (10 atoms, 98 k-points, with a search for the band edges over many further k-points): 8 s on 16 vCPUs (AMD EPYC)."]}}